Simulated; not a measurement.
{"property": "XPS core-level shifts at a defect", "host": "Hf₀.₅Zr₀.₅O₂ in hafnia's polar orthorhombic form, with Hf and Zr in alternate (001) planes", "formula": "HfZrO4", "space_group": "Pc", "defect": "Al on a site of Zr next to Y on a site of Hf", "symbol": "Al_Zr–Y_Hf(0)", "charge": 0, "series": ["Core-level shifts of Al in Hf₀.₅Zr₀.₅O₂ in hafnia's polar orthorhombic form, with Hf and Zr in alternate (001) planes", "Core-level shifts of Y in Hf₀.₅Zr₀.₅O₂ in hafnia's polar orthorhombic form, with Hf and Zr in alternate (001) planes", "Core-level shifts of the host's atoms around a guest on a site of Zr next to Y on a site of Hf in Hf₀.₅Zr₀.₅O₂ in hafnia's polar orthorhombic form, with Hf and Zr in alternate (001) planes"], "method": "Every value is calculated by DFT, and not measured, in the plane-wave PAW program VASP 6.6.1. The cell has 144 sites, on a lattice from r²SCAN in our DFT code, with one mean-value k-point, a cutoff of 410 eV and the PAW files Al_GW, Hf_sv_GW, O, Y_sv and Zr_sv. The start is the lowest state of this charge in an earlier search of many sites, shapes and spins, in r²SCAN and HSE06. Its relaxation is in the meta-GGA r²SCAN, as a closed shell. That state's bonds, charges and core levels are used to choose at most three atoms, within 5.5 Å of the defect. On that structure, r²SCAN, the screened hybrid HSE06 and the GGA PBEsol give each one's binding energy as the difference of two total energies (ΔSCF), without and with a whole core hole. Its electron leaves the cell, the valence electrons relax, and the atoms and the other core electrons are held. The hole has no spin, and there is no spin–orbit coupling. Such an energy holds a constant of the PAW file, so only its shift is given, from a reference in the same supercell. Our own code aligns each cell with the perfect one by its far atoms' core levels, and takes out the potential of a charged defect's images, as Kumagai and Oba's point charges (Phys. Rev. B 89, 195205) in the crystal's calculated static permittivity. Bader charges are from critic2, with the smooth valence density summed in the whole density's basins, so they can differ from all-electron ones. The warm-ups start from neutral atoms' density, which in a charged cell draws a harmless warning from VASP's mixer (BRMIX).", "definitions": "A positive shift is to a higher binding energy. It's that between two peaks of one sample, with one Fermi level, in the limit of few defects. A defect that moves the Fermi level also moves all the peaks together, which isn't counted. A charged defect's own potential is counted, with no screening by free carriers or by a nearby defect of the other sign. The initial-state part is from the Kohn–Sham core level in the ground state, and the screening part is the rest, which is negative where the electrons screen the hole better than at the reference. The final state is the one that an SCF with a closed shell reached, and there are no satellites, widths or intensities. Few atoms lie beside a dilute defect, so a shift doesn't show that its peak could be seen. A small v is a vacancy.", "lab_check": "This method missed its lab check, whose mark was a mean miss of 25%. On 36 shifts of a host's atom with one or two known bonds changed, r²SCAN's mean miss was 0.63 eV, or 56% of the measured shifts' mean size (59% in HSE06 and 52% in PBEsol). Of the 34 that were measured at 0.3 eV or more, it gave 33 the right sign and 1 almost no shift, but it gave the smaller shift of Si–H in silicon the wrong sign. All are lines of O, C, Si, Ge or As, so no metal's line was checked, and none was measured at a lone defect in a bulk crystal. They are of the same bond at a surface, at an interface or in a film, where its strain, screening and charge differ. Our shift was too large in 13 of the 14 where our defect was charged (mostly O–H), and too small in 15 of the 22 where it was neutral. On 6 shifts between two forms of a guest, mostly in heavily doped or implanted samples, r²SCAN's mean miss was 2.55 eV (89%), with every sign right. Most of that miss is from two shifts in SiO₂ between forms of opposite charge, which it made about 2.5 times too large.", "known_error": "In our tests in r²SCAN, a cell about twice as large moved 35 shifts at 16 charged defects by a mean 0.02 eV (1.5% of their mean size) and at most 0.08, and 12 shifts at 6 neutral ones by a mean 0.04 eV (6%) and at most 0.15, at a deep defect in silicon. A cutoff of 600 eV with harder PAW files for the light elements moved 20 shifts by a mean 0.01 eV (0.7%). Like atoms' core levels in the perfect cells differ by up to 0.04 eV, and mostly by under 0.01, so a shift of under 0.1 eV means little. Searching 61 defects again, with three times the random moves, found a lower state at 7 of their 183 stable charges (4%).", "notes": ["In our tests on a few gas molecules, the frozen core of this PAW file for Al put two Al 2p shifts a mean 0.15 eV (12%) off all-electron ΔSCF's in PySCF."], "lines": [{"line": "Al 2p", "atom": "Al1", "which": "the defect's own Al", "neighbours_in_r²SCAN": "6 O at 1.84 to 2.08 Å", "Bader_charge_in_r²SCAN_e": 2.51, "against": "the line of Al_Hf(-1) in the same crystal", "shift_eV": {"r²SCAN": 0.16, "HSE06": 0.16, "PBEsol": 0.14}, "agreement_between_methods": "The three methods agree on the sign. They span 0.02 eV, or 13% of their mean size.", "parts_in_r²SCAN_eV": {"initial_state": 0.07, "screening": 0.09}, "alignment_and_images_included_in_r²SCAN_eV": 0.08, "reference_sites_in_r²SCAN": [{"neighbours": "6 O at 1.89 to 2.12 Å", "Bader_charge_e": 2.52}]}, {"line": "Y 3d", "atom": "Y2", "which": "the defect's own Y", "neighbours_in_r²SCAN": "8 O at 2.18 to 3.01 Å", "Bader_charge_in_r²SCAN_e": 2.25, "against": "the line of Y_Hf(-1) in the same crystal", "shift_eV": {"r²SCAN": 0.35, "HSE06": 0.37, "PBEsol": 0.33}, "agreement_between_methods": "The three methods agree on the sign. They span 0.04 eV, or 11% of their mean size.", "parts_in_r²SCAN_eV": {"initial_state": 0.34, "screening": 0.01}, "alignment_and_images_included_in_r²SCAN_eV": 0.04, "reference_sites_in_r²SCAN": [{"neighbours": "7 O at 2.16 to 2.35 Å", "Bader_charge_e": 2.24}]}, {"line": "O 1s", "atom": "O8", "which": "the O whose bonds the defect changes most, or one of several such, which is on or near a site of its own, 2.1 Å from the nearest part of the defect", "neighbours_in_r²SCAN": "1 O at 1.51 Å, 1 Al at 2.08 Å, 1 Zr at 2.18 Å and 1 Y at 2.39 Å", "Bader_charge_in_r²SCAN_e": -0.82, "against": "the line of O on the same kind of site in the perfect crystal", "note": "With the hole the lowest empty level lies only 0.19 eV in r²SCAN and 0.13 eV in PBEsol above the highest filled one, at this k-point. So some charge may have fallen towards that hole, or another final state may lie close by, and this shift is less sure.", "shift_eV": {"r²SCAN": 2.67, "HSE06": 2.81, "PBEsol": 2.52}, "shift_from_the_mean_line_of_all_its_sites_eV": {"r²SCAN": 2.45, "HSE06": 2.57, "PBEsol": 2.3}, "agreement_between_methods": "The three methods agree on the sign. They span 0.29 eV, or 11% of their mean size.", "parts_in_r²SCAN_eV": {"initial_state": 2.48, "screening": 0.19}, "alignment_and_images_included_in_r²SCAN_eV": -0.14, "reference_sites_in_r²SCAN": [{"share": 0.25, "neighbours": "2 Hf at 2.12 to 2.24 Å and 2 Zr at 2.15 to 2.26 Å", "Bader_charge_e": -1.34, "shift_from_the_mean_eV": 0.21}, {"share": 0.25, "neighbours": "2 Hf at 2.13 to 2.25 Å and 2 Zr at 2.13 to 2.26 Å", "Bader_charge_e": -1.34, "shift_from_the_mean_eV": 0.23}, {"share": 0.25, "neighbours": "2 Hf at 2.04 to 2.13 Å and 1 Zr at 2.17 Å", "Bader_charge_e": -1.32, "shift_from_the_mean_eV": -0.22}, {"is_this_atom's": true, "share": 0.25, "neighbours": "2 Zr at 2.04 to 2.16 Å and 1 Hf at 2.13 Å", "Bader_charge_e": -1.32, "shift_from_the_mean_eV": -0.22}]}], "structure_in_r²SCAN": {"shape": "One Al lies 0.47 Å from a 7-fold site of Zr, with 6 O at 1.84 to 2.08 Å. One Y lies on a 7-fold site of Hf, with 8 O at 2.18 to 3.01 Å. Those two atoms are 3.56 Å apart. Of the host's other atoms, these have drawn together: O–O from 2.73 to 1.51 Å. Of the host's other atoms, these have drawn apart: Zr–O from 2.16 to 3.12 Å.", "largest_force_eV_per_Å": 0.02, "triplet_above_the_closed_shell_at_this_structure_and_k_point_eV": 3.16, "nearest_and_most_shifted_atoms": {"columns": "atom, x, y and z (Å from the defect's middle), Bader charge (e), and initial-state shift (eV; Al 2p, Hf 4f, O 1s and Y 3d) from its own site in the perfect crystal, or for one of the defect's own atoms from its reference", "rows": ["Al1 1.049 0.115 1.432 +2.51 +0.07", "Y2 -1.049 -0.115 -1.432 +2.25 +0.34", "O3 2.509 0.886 2.247 -1.45 -0.10", "O4 -0.054 1.258 2.429 -1.42 -0.03", "O5 1.352 -1.403 0.330 -0.79 +2.53", "O6 0.688 -1.037 2.946 -1.40 -0.24", "O7 0.319 1.218 -0.007 -1.45 -0.50", "O8 -0.145 -1.276 0.448 -0.82 +2.48", "O9 -2.001 -1.887 -2.274 -1.33 -0.36", "O10 -2.465 0.970 -0.121 -1.35 -0.20", "O11 0.068 1.340 -2.724 -1.36 -0.27", "O12 0.673 -1.217 -2.370 -1.31 -0.30", "O13 -2.688 0.955 -2.747 -1.35 -0.15", "O14 2.977 1.041 -0.312 -1.28 -0.58", "O15 -2.959 -1.706 0.264 -1.34 +0.31", "Hf16 -1.087 -0.113 3.669 +2.65 -0.09", "Hf17 4.203 -0.077 -1.491 +2.65 -0.27"]}, "references": {"Al_Hf(-1)": "One Al lies on a 7-fold site of Hf, with 6 O at 1.89 to 2.12 Å.", "Y_Hf(-1)": "One Y lies on a 7-fold site of Hf, with 7 O at 2.16 to 2.35 Å."}, "primitive_cell_Å": ["0.0000 5.0511 0.0000", "-0.0077 0.0000 5.0781", "5.2654 0.0000 -0.0080"], "supercell_matrix": [[-2, 1, -1], [1, -2, -1], [-1, -2, 1]], "nearest_image_Å": 12.5}, "run_times": ["r²SCAN relaxation in VASP, with core levels and a triplet's single point, 3 runs (144 atoms): 928 to 1,007 s each on 16 vCPUs (AMD EPYC, Intel Xeon).", "r²SCAN relaxation of the perfect cell in VASP, with core levels (144 atoms): 748 s on 16 vCPUs (AMD EPYC).", "r²SCAN single point in VASP, and its Bader charges in critic2, 4 runs (144 atoms): 177 to 247 s each on 16 vCPUs (AMD EPYC, Intel Xeon).", "r²SCAN single points without a core hole and with each, in VASP, from a semilocal warm-up, 4 runs (144 atoms): 366 to 1,238 s each on 16 vCPUs (AMD EPYC).", "HSE06 single point without a core hole, in VASP, from a semilocal warm-up, 4 runs (144 atoms): 1,043 to 1,790 s each on 16 vCPUs (AMD EPYC).", "HSE06 single point with a core hole, in VASP, from a semilocal warm-up, 9 runs (144 atoms): 953 to 1,861 s each on 16 vCPUs (AMD EPYC, Intel Xeon).", "PBEsol single points without a core hole and with each, in VASP, from a semilocal warm-up, 4 runs (144 atoms): 247 to 1,308 s each on 16 vCPUs (AMD EPYC).", "PBEsol single point without a core hole, in VASP, from a semilocal warm-up (144 atoms): 122 s on 16 vCPUs (AMD EPYC)."]}